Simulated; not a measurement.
{"formula": "RbNaZn2F6", "space_group": "P4/mmm", "property": "relaxed structure and formation energy", "method": {"name": "r²SCAN", "program": "dft", "known_error": "On oxides and halides in our tests, it missed measured formation enthalpies by 0.07 eV per atom and volumes by 1% on average. Its competing phases and elements may have used any of our builds. Put on one zero, their energies agreed within 0.13 meV per atom in nine of ten, but about one magnetic run in fifty ended in another state."}, "notes": ["A learned potential took the relaxation's first steps, and DFT finished it. No distortion of lower symmetry was looked for, except any that an order of spins or orbitals brings, so the crystal may be unstable against one.", "The hull is built from a list of measured and predicted phases of these elements, in the same method. Most of those were relaxed by a learned potential and then loosely by DFT, which in a few left the potential's cell as it was.", "A label such as F1 counts that element's sites, in the structure's order.", "The formation energy is relative to bcc Rb, bcc Na, hcp Zn and F₂ molecules.", "Our list of phases has no other structure of this formula, so none was compared.", "The gap of a halide in r²SCAN is typically 25 to 35% too narrow, by our tests."], "values": {"formation_energy_eV_per_atom": -2.756, "energy_above_hull_meV_per_atom": 38, "cohesive_energy_eV_per_atom": 3.76, "band_gap_eV": 4.4, "gap_is_direct": false, "least_direct_gap_eV": 5.92, "density_g_per_cm3": 4.44, "volume_Å3_per_atom": 13.2, "magnetic_order": "none", "dimensions_of_bonding": 3, "is_polar": false, "nearest_neighbours_Å": {"Zn–F": 1.98, "Na–F": 2.78, "Rb–F": 2.86}, "neighbours": {"Rb": "12 F (4 at 2.86 and 8 at 2.93 Å) [RbF₁₂ cuboctahedron]", "Na": "12 F (8 at 2.78 and 4 at 2.86 Å) [NaF₁₂ cuboctahedron]", "Zn": "6 F (1 at 1.98, 4 at 2.02 and 1 at 2.06 Å) [ZnF₆ octahedron]", "F1": "2 Zn at 2.06 Å (180° apart) and 4 Rb at 2.86 Å", "F2": "2 Zn at 1.98 Å (180° apart) and 4 Na at 2.86 Å", "F3": "2 Zn at 2.02 Å (176° apart), 2 Na at 2.78 Å and 2 Rb at 2.93 Å"}, "shortest_distances_of_other_pairs_Å": {"Na–Zn": 3.48, "Rb–Zn": 3.52, "Zn–Zn": 3.95}, "lowest_mixture_of_other_formulas": [{"formula": "NaZnF3", "space_group": "Pnma", "share_of_atoms": 0.5, "formation_energy_eV_per_atom": -2.77, "structure_is_from": "the Materials Project"}, {"formula": "RbZnF3", "space_group": "Pm-3m", "share_of_atoms": 0.5, "formation_energy_eV_per_atom": -2.817, "structure_is_by_analogy": true}], "energy_above_that_mixture_meV_per_atom": 38}, "structure": {"cell": {"a": 4.045, "c": 8.07}, "sites": [["Rb", "1a", 0, 0, 0], ["Na", "1b", 0, 0, 0.5], ["Zn", "2h", 0.5, 0.5, 0.2551], ["F", "1c", 0.5, 0.5, 0], ["F", "1d", 0.5, 0.5, 0.5], ["F", "4i", 0, 0.5, 0.2634]], "relaxed_in": "r²SCAN", "before_relaxation": {"source": "a calculated one, made by putting other elements into a structure from the Materials Project or the Crystallography Open Database and relaxing it with the learned potential PET-OMat", "space_group": "P4/mmm", "cell": {"a": 4.123, "c": 8.229}, "sites": [["Rb", "1a", 0, 0, 0], ["Na", "1b", 0, 0, 0.5], ["Zn", "2h", 0.5, 0.5, 0.2556], ["F", "1c", 0.5, 0.5, 0], ["F", "1d", 0.5, 0.5, 0.5], ["F", "4i", 0, 0.5, 0.2633]]}}, "notes_on_the_results": {"notes": ["Through its 12 F, Na shares faces with 4 Na and 8 Zn, and corners with 4 Na. Through its 6 F, Zn shares faces with 4 Na, and corners with 6 Zn (Zn–F–Zn 176 to 180°). That count leaves out Rb.", "No moments survive from a start with parallel spins.", "The band gap is indirect, from M to Γ. The least direct gap lies at a point near k = (0.08, 0, 0). Here k is in the reciprocal axes of the conventional cell."]}, "run_times": {"relaxation_and_ground_state": ["The learned potential PET-MAD, first guess at the structure, which DFT may not use (10 atoms): 9 s on 4 vCPUs (AMD EPYC).", "r²SCAN single point, 2 runs (10 atoms): 5 s (294 k-points) and 7 s (64 k-points, spin-polarised) on 4 vCPUs.", "r²SCAN relaxation (10 atoms, 64 k-points, 4 steps): 8 s on 4 vCPUs (Intel Xeon).", "r²SCAN single point with band energies, 2 runs (10 atoms, 64 k-points): 5 s (bands at 13 k-points) and 10 s (bands at 64 k-points) on 4 vCPUs.", "Together these used 2.9 vCPU-minutes."]}}